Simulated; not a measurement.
{"formula": "Rh2MnGe", "space_group": "I4/mmm", "property": "relaxed structure and ground state", "method": {"name": "optB86b-vdW", "program": "VASP 6.6.1", "in_general": "The crystal is relaxed with density functional theory in VASP, a plane-wave PAW code, using optB86b-vdW, a nonlocal van der Waals functional, with spin. DFT starts from a learned potential's guess (PET-MAD or PET-OMat) where that lies near the starting structure, and from the starting structure too where the guess goes far. A few collinear magnetic orders are tried wherever a moment survives, and the relaxation keeps the starting symmetry unless such an order lowers it. All this is at 0 K, for perfectly ordered crystals, without zero-point energy, spin–orbit coupling or a Hubbard U. VASP gives the energies, forces and stresses, and our own optimiser moves the atoms and the cell, with the stress corrected for the finite cutoff.", "caveats": ["This functional's exchange is a GGA's, which makes a magnetic insulator's gap far too narrow, or closes it. In our test rev-vdW-DF2 gave NiCl₂ 1.0 eV, where HSE06 gave 4.2."]}, "notes": ["This functional's exchange is a GGA's, which makes a magnetic insulator's gap far too narrow, or closes it. In our test rev-vdW-DF2 gave NiCl₂ 1.0 eV, where HSE06 gave 4.2."], "values": {"volume_Å3_per_atom": 13.64, "density_g_per_cm3": 10.15, "formation_energy_eV_per_atom": -0.428, "band_gap_eV": 0.0, "magnetic_order": "antiferromagnetic", "net_spin_moment_μB_per_formula_unit": 0.0, "largest_atomic_spin_moment_μB": 3.5}, "structure": {"cell": {"a": 4.019, "c": 6.755}, "sites": [["Rh", "4d", 0, 0.5, 0.25], ["Mn", "2a", 0, 0, 0], ["Ge", "2b", 0, 0, 0.5]], "relaxed_in": "optB86b-vdW", "starting_structure": "a calculated one from the Materials Project", "before_relaxation": {"space_group": "Fm-3m", "cell": {"a": 6.041}, "sites": [["Rh", "8c", 0.25, 0.25, 0.25], ["Mn", "4a", 0, 0, 0], ["Ge", "4b", 0.5, 0.5, 0.5]]}}, "notes_on_the_results": {"notes": ["Relaxed Rh₂MnGe: space group I4/mmm, 4 atoms in the primitive cell, 13.64 Å³ per atom, 10.15 g/cm³", "The crystal began in space group Fm-3m with 4 atoms in the primitive cell, and lost some of that symmetry.", "Neighbours: Rh has 4 Mn at 2.62 Å, 4 Ge at 2.62 Å and 4 Rh at 2.84 Å [cuboctahedron]. Mn has 8 Rh at 2.62 Å and 4 Ge at 2.84 Å [cuboctahedron]. Ge has 8 Rh at 2.62 Å and 4 Mn at 2.84 Å [cuboctahedron].", "Formation energy: −0.428 eV per atom, from fcc Rh (space group Fm-3m), antiferromagnetic γ-Mn (space group I4/mmm, not its usual form) and Ge (space group Fd-3m).", "Magnetism: antiferromagnetic, with no net moment. Spins are parallel out to 4.02 Å, and opposed in all of the Mn–Mn pairs at 4.41 Å and in none at 5.68 Å. The spins form alternating (001) layers, 3.4 Å apart. In the usual cubic axes of the undistorted crystal, they are (100) layers. The moments within atomic spheres, whose radii are about 0.4 of each atom's shortest bond and so grow with it, are Mn ±3.50, Ge ±0.04 μB.", "This is the lowest state found from six collinear starts. On the structure to which parallel spins first relaxed, rougher runs with fewer k-points give the states these energies in meV per Mn, by the share of Mn–Mn pairs that are opposed: parallel, 0; 1/4 at 4.27 Å and half at 6.03 Å, +36; 2/3 at 4.27 Å and 1/3 at 6.03 Å, +52; this order (2/3 at 4.27 Å and none at 6.03 Å), +60. With each relaxed and with the full k-points, this state lies 51 meV per Mn below parallel spins. The list leaves out further states, from +68 up.", "This order ends lower than in the list, after a relaxation that strains the crystal by up to 11.3%.", "Parallel spins gain 25 meV per Mn by a distortion that changes the crystal's symmetry, to which an opposed order led, and the comparison allows for that.", "Band gap (optB86b-vdW): none, so it is a metal. Its electrons could fill whole bands, but these overlap the next by at least 0.97 eV. The density of states at the Fermi level, averaged over about 0.1 eV, is 0.26 per eV per atom."]}, "run_times": {"this_calculation": ["VASP, optB86b-vdW single point, 9 runs (spin-polarised): from 23 s (4 atoms, 5×5×5 k-mesh, light settings) to 2.0 min (8 atoms, 392 k-points) on 16 vCPUs, summing to 10 min.", "VASP, optB86b-vdW single point, 2 runs (16 atoms, 128 k-points, spin-polarised, light settings): 2.9 to 4.0 min each on 32 vCPUs (AMD EPYC).", "The learned potential PET-OMat, finite-difference Hessian to precondition DFT's relaxation, 6 runs: from 8 s (4 atoms) to 11 s (8 atoms) on 4 vCPUs (Intel Xeon), summing to 55 s.", "VASP, optB86b-vdW relaxation, 6 runs (spin-polarised): from 2.0 min (4 atoms, 7×7×7 k-mesh, 3 steps) to 15 min (8 atoms, 245 k-points, 7 steps) on 16 vCPUs (AMD EPYC), summing to 36 min.", "VASP, optB86b-vdW single point with band energies (8 atoms, 392 k-points, bands at 123 k-points, spin-polarised): 4.3 min on 16 vCPUs (AMD EPYC).", "Together these used 17 vCPU-hours."]}}